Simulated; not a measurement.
{"formula": "Li2MnSnS4", "space_group": "Pc", "property": "refractive index and optical absorption", "method": {"name": "r²SCAN by independent particles, moved to HSE06's gap, without excitons, local fields, phonons or spin–orbit coupling", "program": "dft", "known_error": "We have no test on magnets, and in our tests on 54 other crystals with direct gaps over 1.2 eV, it missed the refractive index measured below the gap by 3% on average."}, "notes": ["In a magnet one shift for all transitions is crude, and those within an ion's own shell, which colour many such crystals, are missing.", "The onsets share the error of HSE06's gap. In our tests on eight chalcogenides of divalent manganese, HSE06 missed the measured gap by 0.3 eV on average, and was about 1 eV too narrow in the one oxide.", "The remaining notes are on the crystal's structure and ground state.", "r²SCAN can choose the wrong magnetic order, or give one to a crystal that really has none."], "caution": "The crystal's structure or ground state is in some doubt; see the notes after the results.", "values": {"refractive_index_at_long_wavelengths": 2.15, "electronic_permittivity": 4.62, "refractive_index_at_589_nm": 2.25, "refractive_index_at_589_nm_by_polarisation": {"nearly perpendicular to the ab plane": 2.22, "along b": 2.26, "at 5° from a": 2.27}, "birefringence_at_long_wavelengths": 0.031, "birefringence_at_589_nm": 0.042, "abbe_number": 15, "onset_of_direct_absorption_at_1_per_μm_eV": 3.22, "onset_above_band_gap_eV": 0.04, "onset_of_direct_absorption_at_10_per_μm_eV": 3.55, "direct_absorption_at_589_nm_per_μm": 0, "efficiency_of_an_ideal_solar_cell_0.5_μm_thick_by_direct_absorption_percent": 2.7}, "structure": {"cell": {"a": 6.451, "b": 6.847, "c": 10.274, "beta": 128.74}, "sites": [["Li", "2a", 0, 0.1607, 0], ["Li", "2a", 0.2514, 0.332, 0.7531], ["Mn", "2a", 0.7458, 0.3294, 0.2491], ["Sn", "2a", 0.4971, 0.1702, 0.5012], ["S", "2a", 0.1221, 0.1771, 0.4997], ["S", "2a", 0.3752, 0.3303, 0.2537], ["S", "2a", 0.6216, 0.1611, 1.0027], ["S", "2a", 0.8648, 0.3363, 0.7467]], "relaxed_in": "r²SCAN", "starting_structure": "a calculated one from the Materials Project"}, "ground_state": {"method": "r²SCAN", "program": "dft", "energy_above_hull_meV_per_atom": 0, "magnetic_order": "antiferromagnetic"}, "notes_on_the_results": {"notes": ["Every transition is moved up by 0.86 eV, which makes the least direct gap 3.18 eV, as in HSE06. That is also its band gap.", "The transition across r²SCAN's least direct gap is weak: its Kane energy 2|p|²/m is 0.73 eV, as a mean over polarisations. The first transition at that point whose mean Kane energy is 1 eV or more lies 0.09 eV higher.", "Some polarisation reaches 1 per μm at 3.19 eV, and at 3.27 eV all of them do, a spread of 0.08 eV. The first polarisation lies at 8° from a and the last nearly perpendicular to the ab plane, 88° apart.", "Up to 10 eV, the mean ε₂, smoothed, has 5 peaks, of which the lowest in energy and the most prominent are 1.9 at 3.7 eV, 3.6 at 4.8 eV, 6.4 at 5.9 eV and 6.9 at 7.3 eV.", "Sunlight (AM1.5G) offers 1.1 mA/cm² above the band gap of 3.18 eV, of which a film 500 nm thick on a mirror, with no reflection at its front, absorbs 1.0. With only the radiative loss of a perfect absorber with that gap, a film's efficiency would be 2.7%.", "The remaining notes are on the crystal's structure and ground state.", "Without a U, the gap in r²SCAN of a compound with moments on an open d shell can be several times too narrow."]}, "run_times": {"this_property": ["HSE06 single point with band energies (32 atoms, 12 k-points, bands at 3 k-points, spin-polarised): 95 s on 32 vCPUs (AMD EPYC).", "r²SCAN single point with independent-particle optics, 2 runs (32 atoms, 60 k-points, spin-polarised): 63 s (1 k-point for the optics, 73 empty bands) and 41 min (152 empty bands) on 16 vCPUs (AMD EPYC).", "Together these used 12 vCPU-hours."]}}